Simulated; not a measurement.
{"formula": "Li2HfAl9", "space_group": "P4/mmm", "property": "electric field gradients and quadrupole couplings", "method": {"name": "r²SCAN", "program": "dft", "known_error": "In our tests on 74 crystals, 83 quadrupole couplings of various elements lay typically 10% from the measured ones, and within 25% four times in five, though small ones can be far off."}, "notes": ["The gradients are for atoms at rest. Vzz is the tensor's principal value of largest size. A coupling is the size of eQVzz/h, for the isotope's tabulated quadrupole moment Q (Stone, IAEA, INDC(NDS)-0833, 2021). A site's number counts its element's sites in the structure's order.", "Spin–orbit coupling is left out, which can move the gradients at and beside Hf. In our tests it moved some heavy elements' by next to nothing, and Bi's in Bi₂Se₃ by over half."], "caution": "Some of these results are doubtful; see the notes after them.", "structure": {"cell": {"a": 4.004, "c": 12.153}, "sites": [["Li", "2g", 0, 0, 0.3366], ["Hf", "1a", 0, 0, 0], ["Al", "1c", 0.5, 0.5, 0], ["Al", "2e", 0, 0.5, 0.5], ["Al", "2h", 0.5, 0.5, 0.3351], ["Al", "4i", 0, 0.5, 0.1731]], "relaxed_in": "r²SCAN", "starting_structure": "a calculated one from the Alexandria database"}, "values": {"sites": {"Li": {"Vzz_1e21_V_per_m2": 0.04}, "Hf": {"Vzz_1e21_V_per_m2": -8.58, "asymmetry": 0.0, "isotope": "177Hf", "quadrupole_coupling_size_MHz": 699, "highest_NQR_line_MHz": 150}, "Al1": {"Vzz_1e21_V_per_m2": 2.82, "asymmetry": 0.0, "Vzz_axis": "along c", "isotope": "27Al", "quadrupole_coupling_size_MHz": 9.98, "highest_NQR_line_MHz": 2.99}, "Al2": {"Vzz_1e21_V_per_m2": 0.77, "asymmetry": 0.66, "Vzz_axis": "along c", "isotope": "27Al", "quadrupole_coupling_size_MHz": 2.72, "highest_NQR_line_MHz": 0.762}, "Al3": {"Vzz_1e21_V_per_m2": -0.38, "asymmetry": 0.0, "Vzz_axis": "along c", "isotope": "27Al", "quadrupole_coupling_size_MHz": 1.34, "highest_NQR_line_MHz": 0.402}, "Al4": {"Vzz_1e21_V_per_m2": 1.07, "asymmetry": 0.16, "Vzz_axis": "at right angles to c", "isotope": "27Al", "quadrupole_coupling_size_MHz": 3.78, "highest_NQR_line_MHz": 1.13}}}, "ground_state": {"method": "r²SCAN", "program": "dft", "energy_above_hull_meV_per_atom": 4, "magnetic_order": "none"}, "notes_on_the_results": {"notes": ["At Al2, a coarser mesh of k-points changes the gradient by 7%.", "By Löwdin's projections, Al1's p orbital along the axis of Vzz holds 0.58 electrons, and the two across it 0.76 each on average; Al2's p orbital along the axis of Vzz holds 0.74 electrons, and the two across it 0.75 each on average; Al4's p orbital along the axis of Vzz holds 0.67 electrons, and the two across it 0.78 each on average. These counts move charge from anions to cations, so they compare only between sites with like neighbours, and to about 0.03 electron. In our tests an imbalance of under 0.2 electron followed the gradient poorly.", "At Li and Hf, a coarser mesh of k-points may change the gradient by up to a quarter, or by 0.04 × 10²¹ V/m² where it is small.", "At Li the asymmetry comes out as 0.00, and 7Li's coupling and highest NQR line as 0.038 and 0.019 MHz. Only Vzz is given as a value, and it shows only that the gradient is near zero, since in a metal so small a one may be mostly the k-mesh's noise."]}, "run_times": {"this_property": ["r²SCAN single point with electric field gradients (12 atoms, 968 k-points): 5 s on 16 vCPUs (AMD EPYC).", "r²SCAN single point with electric field gradients (12 atoms, 432 k-points): 18 s on 4 vCPUs (Intel Xeon).", "r²SCAN single point (12 atoms, 486 k-points): 22 s on 4 vCPUs (Intel Xeon).", "Together these used 4.0 vCPU-minutes."]}}